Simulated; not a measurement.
{"formula": "La5Ge3", "space_group": "I4/mcm", "property": "magnetic ground state among collinear orders", "method": {"name": "r²SCAN", "program": "dft", "known_error": "On metals with no moment on V to Ni or in an f shell in our tests, it told rightly whether a magnet has a net moment or is an antiferromagnet in 4 of 7, gave moments to 7 of 18 that have no magnetic order, and made weak magnets' moments several times too large. Its competing phases and elements may have used any of our builds. Put on one zero, their energies agreed within 0.13 meV per atom in nine of ten, but about one magnetic run in fifty ended in another state."}, "notes": ["The moments are spins alone, and a site's is that within a sphere whose radius is about 0.4 of its atom's shortest bond.", "A label such as La2 counts that element's sites, in the structure's order."], "caution": "Some of these results are doubtful; see the notes after them.", "structure": {"cell": {"a": 8.163, "c": 14.009}, "sites": [["La", "4c", 0, 0, 0], ["La", "16l", 0.1714, 0.6714, 0.1478], ["Ge", "4a", 0, 0, 0.25], ["Ge", "8h", 0.3734, 0.8734, 0]], "relaxed_in": "r²SCAN", "starting_structure": "a calculated one from the Alexandria database"}, "values": {"magnetic_order": "antiferromagnetic", "kind_of_order_is_decided_in_this_method": false, "net_moment_μB_per_formula_unit": 0.0, "site_moments_μB": {"La2": [0.11, -0.11]}, "list_of_orders": [{"order": "the ground state's order (spins opposed in all of the La2–La2 pairs at 3.39 Å and none at 4.14 Å)", "energy_meV_per_magnetic_atom": -16.4}, {"order": "parallel spins", "energy_meV_per_magnetic_atom": -14.2}, {"order": "parallel spins (0.2 μB on La) with another filling of the orbitals", "energy_meV_per_magnetic_atom": -14.1}, {"order": "parallel spins (0.2 μB on La)", "energy_meV_per_magnetic_atom": 0}]}, "ground_state": {"method": "r²SCAN", "program": "dft", "energy_above_hull_meV_per_atom": 44}, "notes_on_the_results": {"notes": ["By their coarse meshes of k-points, the list's energies can be several meV off.", "The magnetic order is undecided, since the lowest states are too close to rank with confidence. One of them has a net moment of 1.1 μB per formula unit, and the values are for another. Spins are opposed in all of the La2–La2 pairs at 3.39 Å and in none at 3.96 Å. The spins form (100) layers 1.3 to 2.8 Å apart, two up and two down. DFT often gives a metal weak moments that the real one lacks, so this one's may not be real.", "This is the lowest state found from 63 collinear starts. The list's distances and energies, per magnetic atom, are from rougher runs with fewer k-points, on the structure to which parallel spins first relaxed. With the full k-points, and relaxed only where that promised a gain, this state lies 3.9 meV per magnetic atom below the state that is the list's zero. Relaxing this order promised next to no gain, so its structure is the one to which the parallel start relaxed. The list leaves out further states, from −13.2 up. The atoms that count as magnetic here are 4/5 of the La."]}}